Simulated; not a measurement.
{"formula": "NaCa4F10", "space_group": "C2/m", "property": "Bader charges", "method": {"name": "r²SCAN, with Bader's analysis of the density", "program": "our DFT code", "known_error": "In our tests on over 100 crystals, our DFT code's and VASP's mean charges of an element differed by 0.01 e in the median, and by about 0.3 e at most, in perchlorates, where our DFT code's match a calculation with all the electrons."}, "notes": ["Sites are numbered by element in the order of the structure's list, and are given only where an element's atoms differ by 0.05 e or more.", "A Bader charge is not an oxidation state: in a salt it's usually smaller, and in an alloy it also counts how the atoms share the space.", "Our own script averages the atoms' charges, and gives any maximum of the density on a bond between two like atoms of a non-metal or metalloid to those atoms.", "The remaining notes are on the crystal's structure and ground state.", "Where the moments lie on non-metals, the gap in r²SCAN can be far narrower than a hybrid functional's.", "r²SCAN can choose the wrong magnetic order, or give one to a crystal that really has none."], "caution": "The crystal's structure or ground state is in some doubt; see the notes after the results.", "values": {"mean_charges_e": {"Na": 0.9, "Ca": 1.7, "F": -0.77}, "charges_of_unlike_sites_e": {"F1": -0.82, "F2": -0.85, "F3": -0.85, "F4": -0.49, "F5": -0.85}, "mean_basin_volumes_Å3": {"Na": 7.5, "Ca": 11.4, "F": 14.6}}, "structure": {"cell": {"a": 6.575, "b": 3.911, "c": 15.519, "beta": 94.65}, "sites": [["Na", "2a", 0, 0, 0], ["Ca", "4i", 0.1844, 0, 0.6014], ["Ca", "4i", 0.4464, 0, 0.1961], ["F", "4i", 0.1021, 0, 0.146], ["F", "4i", 0.1595, 0, 0.4493], ["F", "4i", 0.2093, 0, 0.753], ["F", "4i", 0.3825, 0, 0.0399], ["F", "4i", 0.4717, 0, 0.3479]], "relaxed_in": "r²SCAN", "starting_structure": "a calculated one from the Alexandria database"}, "ground_state": {"method": "r²SCAN", "program": "our DFT code", "energy_above_hull_meV_per_atom": 20, "magnetic_order": "ferromagnetic", "kind_of_order_is_decided_in_this_method": false}, "notes_on_the_results": {"notes": ["The remaining notes are on the crystal's structure and ground state.", "The crystal's relaxation began in space group R-3m with 15 atoms in the primitive cell, and didn't keep that symmetry.", "The magnetic order is undecided, since the lowest states are too close to rank with confidence.", "The gap depends on the order: in r²SCAN and on the same k-points, another state, with opposed spins and no net moment, has a gap that is 0.09 eV wider."]}, "run_times": {"this_property": ["Our DFT code, r²SCAN single point with Bader charges (30 atoms, 100 k-points, spin-polarised): 58 s on 16 vCPUs (Intel Xeon)."]}}